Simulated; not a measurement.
{"formula": "Mn2NiGaN", "space_group": "P4/mmm", "property": "magnetic moments under pressure", "method": {"name": "r²SCAN, from cells of slightly less and more volume with the shape and atoms relaxed, at 0 K", "program": "dft", "known_error": "In our tests of r²SCAN on three strongly magnetic metals, the net moment's fall with pressure was within 12% of the measured one in two of them, but three times too small in YFe₂, and in 29 crystals whose d ln m/d ln V was 1 or more, another meta-GGA found no magnetic order in half, and typically differed by a factor of two in the rest."}, "notes": ["r²SCAN can give V, Cr or Mn moments that are too large, or that the real metal lacks, and may then make it far too soft. In one test, on ten metals in which a third or more of the atoms were of those elements and had at least 1 μB, three bulk moduli were 24 to 43% below the measured ones, and the rest within 18%.", "The remaining notes are on the crystal's structure and ground state.", "r²SCAN can give a metal moments that are too large, or that the real one lacks, and can choose the wrong order."], "caution": "The crystal's structure or ground state is in some doubt; see the notes after the results.", "structure": {"cell": {"a": 3.899, "c": 3.846}, "sites": [["Mn", "2e", 0, 0.5, 0.5], ["Ni", "1a", 0, 0, 0], ["Ga", "1c", 0.5, 0.5, 0], ["N", "1b", 0, 0, 0.5]], "relaxed_in": "r²SCAN", "starting_structure": "a calculated one from the Alexandria database"}, "values": {"log_moment_slope_with_log_volume": 0.87, "hydrostatic_bulk_modulus_GPa": 146}, "ground_state": {"method": "r²SCAN", "program": "dft", "energy_above_hull_meV_per_atom": 131, "magnetic_order": "antiferromagnetic"}, "notes_on_the_results": {"notes": ["With 2% less and more volume (steps of 0.02 in ln V), and the shape and atoms relaxed, in the same magnetic order, the pressure changes by +3.06 and −2.77 GPa, which is a bulk modulus of 146 GPa. Each 1% of volume changes a by 0.35% and c by 0.31%.", "The integral of the spin density's size, which is 1.45 μB per atom, changes by −1.76% when squeezed and by +1.73% when stretched, so d ln m/d ln V is 0.87.", "The remaining notes are on the crystal's structure and ground state.", "In its magnetic order, a distortion shifts atoms by up to 0.02 Å, which is averaged out in the structure that is given."]}, "run_times": {"this_property": ["r²SCAN relaxation in a fixed cell, 5 runs (20 atoms, 400 k-points, spin-polarised): from 27 s to 67 s (both of those: 1 step) on 16 vCPUs, summing to 4.1 min."]}}